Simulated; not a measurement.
{"formula": "AlPS4", "space_group": "P-42c", "property": "core-level binding energy in X-ray photoemission", "of": {"line": "P 2p3/2"}, "method": {"name": "HSE06 without the valence electrons' spin–orbit coupling, with a core electron taken out of one atom in a supercell of 48 atoms, and the valence electrons relaxed (ΔSCF)", "program": "dft", "known_error": "In our tests without moments, this calculation in HSE06 missed 25 measured lines of B to Ti by 0.45 eV on average, mostly on the low side."}, "notes": ["The hole leaves the supercell charged. The DFT code adds 0.48 eV for its periodic images, with the electrons' permittivity of 4.0 to 4.2 that it gives in r²SCAN.", "Counted from the valence band's top, an energy tells as much of that top as of the atom's charge, and a spectrum that is counted from the Fermi level would lie higher.", "The energies are the calculation's own, with no measured line to set their scale. In the supercell, the DFT code's search for a lower state of the electrons was off. Satellites, vibrations and surfaces are left out.", "The remaining notes are on the crystal's structure and ground state.", "The gap in r²SCAN+rVV10 is typically 20 to 30% too narrow, by our tests."], "values": {"binding_energy_from_the_valence_band_top_eV": 130.92, "counted_from": "the valence band's top"}, "structure": {"cell": {"a": 5.678, "c": 8.968}, "sites": [["Al", "2a", 0, 0, 0.25], ["P", "2b", 0.5, 0, 0.25], ["S", "8n", 0.2042, 0.2764, 0.6235]], "relaxed_in": "r²SCAN+rVV10", "starting_structure": "a calculated one from the Materials Project"}, "ground_state": {"method": "r²SCAN+rVV10", "program": "dft", "energy_above_hull_meV_per_atom": 0, "magnetic_order": "none"}, "notes_on_the_results": {"notes": ["The same calculation in plain r²SCAN gives 133.16 eV. Part of that difference is the core's own, and alike in all of the element's crystals."]}, "run_times": {"this_property": ["HSE06 single point (12 atoms, 16 k-points): 14 s on 16 vCPUs (AMD EPYC).", "r²SCAN DFPT permittivity and Born charges with their ground state (12 atoms, 64 k-points, 64-point k-mesh for the field's response in a reduced basis): 98 s on 16 vCPUs (Intel Xeon).", "pydefect, image-charge correction: 2 s on 4 vCPUs (AMD EPYC).", "HSE06 ΔSCF core-level binding energy from a ground state and a spin-polarised core-hole run (48 atoms, 4 k-points): 3.2 min on 32 vCPUs (AMD EPYC).", "r²SCAN+rVV10 single point (12 atoms, 16 k-points): 7 s on 4 vCPUs (Intel Xeon).", "r²SCAN single point (12 atoms, 16 k-points): 2 s on 4 vCPUs (AMD EPYC).", "r²SCAN ΔSCF core-level binding energy from a ground state and a spin-polarised core-hole run (48 atoms, 4 k-points): 19 s on 16 vCPUs (AMD EPYC).", "Together these used 2.3 vCPU-hours."]}}